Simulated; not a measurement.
{"formula": "Y4P3Se", "space_group": "I4/mmm", "property": "electric field gradients and quadrupole couplings", "method": {"name": "r²SCAN", "program": "dft", "known_error": "In our tests on 74 crystals, 83 quadrupole couplings of various elements lay typically 10% from the measured ones, and within 25% four times in five, though small ones can be far off."}, "notes": ["The gradients are for atoms at rest. Vzz is the tensor's principal value of largest size. A site's number counts its element's sites in the structure's order."], "caution": "Some of these results are doubtful; see the notes after them.", "values": {"sites": {"Y1": {"Vzz_1e21_V_per_m2": 4.9, "asymmetry": 0.14}, "Y2": {"Vzz_1e21_V_per_m2": 2.49, "asymmetry": 0.0}, "P1": {"Vzz_1e21_V_per_m2": -1.6, "asymmetry": 0.0, "Vzz_axis": "along c (towards a neighbouring Y)"}, "P2": {"Vzz_1e21_V_per_m2": 0.27, "asymmetry": 0.0, "Vzz_axis": "along c (towards a neighbouring Y)"}, "Se": {"Vzz_1e21_V_per_m2": 0.94, "asymmetry": 0.0}}}, "structure": {"cell": {"a": 5.696, "c": 11.387}, "sites": [["Y", "4c", 0, 0.5, 0], ["Y", "4e", 0, 0, 0.2427], ["P", "2a", 0, 0, 0], ["P", "4d", 0, 0.5, 0.25], ["Se", "2b", 0, 0, 0.5]], "relaxed_in": "r²SCAN", "starting_structure": "a calculated one from the Alexandria database"}, "ground_state": {"method": "r²SCAN", "program": "dft", "energy_above_hull_meV_per_atom": 9, "magnetic_order": "none"}, "notes_on_the_results": {"notes": ["By Löwdin's projections, P1's p orbital along the axis of Vzz holds 1.38 electrons, and the two across it 1.36 each on average; P2's p orbital along the axis of Vzz holds 1.37 electrons, and the two across it 1.38 each on average. These counts move charge from anions to cations, so they compare only between sites with like neighbours, and to about 0.03 electron. In our tests an imbalance of under 0.2 electron followed the gradient poorly.", "At Y1, Y2 and Se, a coarser mesh of k-points may change the gradient by up to a quarter, or by 0.04 × 10²¹ V/m² where it is small."]}, "run_times": {"this_property": ["r²SCAN single point with electric field gradients (8 atoms, 2,000 k-points): 9 s on 16 vCPUs (AMD EPYC).", "r²SCAN single point with electric field gradients (8 atoms, 1,024 k-points): 16 s on 4 vCPUs (AMD EPYC).", "r²SCAN single point (8 atoms, 432 k-points): 13 s on 4 vCPUs (AMD EPYC).", "Together these used 4.3 vCPU-minutes."]}}